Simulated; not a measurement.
{"formula": "BiNiTaO6", "space_group": "P4_2nm", "property": "effective masses", "method": {"name": "r²SCAN+U without spin–orbit coupling or phonons, as the bare bands' conductivity masses, averaged over each edge's carriers at 300 K", "program": "The DFT code and BoltzTraP2 26.3.1"}, "notes": ["A carrier's mass is the harmonic mean over directions.", "The distance to the next band is the least at one k-point, among the states within 0.1 eV of the edge.", "The masses are averaged over magnetic domains.", "Spin–orbit coupling on its heavy atoms can change the masses markedly.", "The moments are held in their order, which a real crystal may have lost at 300 K. Another order, even of nearly the same energy, can halve or double a heavy mass.", "These masses can depend strongly on the U, and with the same U two codes differed by a quarter in one of our tests. Real carriers in such a crystal may hop as small polarons, which are left out.", "The remaining notes are on the crystal's structure and ground state.", "In our tests on oxides of divalent Mn or Ni, the gap in r²SCAN with a U was mostly too narrow, by up to 1.8 eV.", "r²SCAN+U can choose the wrong magnetic order, or give one to a crystal that really has none."], "caution": "Some of these results are doubtful; see the notes after them.", "structure": {"cell": {"a": 4.785, "c": 9.419}, "sites": [["Bi", "2a", 0, 0, 0], ["Ni", "2a", 0, 0, 0.3305], ["Ta", "2a", 0, 0, 0.6623], ["O", "4c", 0.1908, 0.1908, 0.5063], ["O", "4c", 0.1938, 0.1938, 0.8244], ["O", "4c", 0.2036, 0.2036, 0.1674]], "relaxed_in": "r²SCAN+U (U = 2.4 eV on Ni)", "starting_structure": "a calculated one from the Alexandria database"}, "values": {"electron_mass_mₑ": 1.4, "electron_masses_by_direction_mₑ": {"in the ab plane": 1.1, "along c": 2.5}, "electron_density_of_states_mass_mₑ": 2.1, "effective_density_of_conduction_states_at_300_K_per_cm3": 7.7e+19, "distance_to_the_next_conduction_band_of_its_spin_eV": 0.0, "hole_mass_mₑ": 7.7, "hole_masses_by_direction_mₑ": {"in the ab plane": 8.5, "along c": 6.5}, "hole_density_of_states_mass_mₑ": 8.4, "effective_density_of_valence_states_at_300_K_per_cm3": 6.1e+20, "distance_to_the_next_valence_band_of_its_spin_eV": 0.0}, "ground_state": {"method": "r²SCAN+U", "program": "dft", "energy_above_hull_meV_per_atom": 60, "magnetic_order": "antiferromagnetic"}, "notes_on_the_results": {"notes": ["The magnetic cell is twice as large as the crystal's primitive cell. That folds the bands, so the next band can be the same one, brought from another wavevector."], "on_the_method": {"known_error": "We have no test on magnets or on bands as narrow as its holes', whose masses depend strongly on the functional and the U, and whose real carriers often hop as small polarons."}}, "run_times": {"this_property": ["r²SCAN+U single point with band energies, 9 runs (36 atoms, 96 k-points, spin-polarised): from 73 s (bands at 1 k-point) to 5.8 min (bands at 252 k-points) on 16 vCPUs (AMD EPYC), summing to 34 min.", "BoltzTraP2, band interpolation and Boltzmann transport (36 atoms, 26 bands, 638 irreducible k-points): 24 s on 4 vCPUs (Intel Xeon).", "Together these used 9.0 vCPU-hours."]}}